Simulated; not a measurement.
{"formula": "Ba2In2Si3O10S", "space_group": "Pca2_1", "property": "effective masses", "method": {"name": "r²SCAN without spin–orbit coupling or phonons, as the bare bands' conductivity masses, averaged over each edge's carriers at 300 K", "program": "The DFT code and BoltzTraP2 26.3.1", "known_error": "We have no test on bands as narrow as its holes', whose masses depend strongly on the functional, and whose real carriers often hop as small polarons, while in our tests the electrons' masses of 12 semiconductors were 8% off HSE06's."}, "notes": ["A carrier's mass is the harmonic mean over directions.", "The distance to the next band is the least at one k-point, among the states within 0.1 eV of the edge.", "A density-of-states mass gives the effective density of states at 300 K, and can lie under the conductivity mass where a band isn't parabolic.", "Coordinates of k are in the reciprocal axes of the conventional cell.", "The remaining notes are on the crystal's structure and ground state.", "The gap in r²SCAN is typically 20 to 30% too narrow, by our tests."], "values": {"electron_mass_mₑ": 0.46, "electron_masses_by_direction_mₑ": {"along b": 0.38, "along a": 0.51, "along c": 0.54}, "electron_density_of_states_mass_mₑ": 0.46, "effective_density_of_conduction_states_at_300_K_per_cm3": 7.8e+18, "conduction_bottom_at": "Γ", "distance_to_the_next_conduction_band_eV": 0.12, "hole_mass_mₑ": 23, "hole_masses_by_direction_mₑ": {"along c": 15, "along b": 27, "along a": 37}, "hole_density_of_states_mass_mₑ": 14, "effective_density_of_valence_states_at_300_K_per_cm3": 1.3e+21, "valence_top_at": "zone-boundary point k = (0.5, 0.5, 0)", "distance_to_the_next_valence_band_eV": 0.0}, "structure": {"cell": {"a": 23.124, "b": 5.307, "c": 8.812}, "sites": [["Ba", "4a", 0.0936, 0.1276, 0], ["Ba", "4a", 0.2248, 0.1432, 0.3487], ["In", "4a", 0.0646, 0.1187, 0.5187], ["In", "4a", 0.1516, 0.5443, 0.6792], ["Si", "4a", 0.0121, 0.6284, 0.7426], ["Si", "4a", 0.1071, 0.6213, 0.3047], ["Si", "4a", 0.2037, 0.6197, 0.0543], ["O", "4a", 0.0114, 0.7655, 0.9066], ["O", "4a", 0.0141, 0.8249, 0.6029], ["O", "4a", 0.0503, 0.5175, 0.2154], ["O", "4a", 0.0633, 0.4162, 0.7328], ["O", "4a", 0.1067, 0.9221, 0.3237], ["O", "4a", 0.1164, 0.4535, 0.4569], ["O", "4a", 0.1609, 0.5258, 0.1963], ["O", "4a", 0.1776, 0.4781, 0.905], ["O", "4a", 0.2032, 0.9204, 0.0502], ["O", "4a", 0.2352, 0.4807, 0.5901], ["S", "4a", 0.1532, 0.0051, 0.6746]], "relaxed_in": "r²SCAN", "starting_structure": "a calculated one from the Materials Project"}, "ground_state": {"method": "r²SCAN", "program": "dft", "energy_above_hull_meV_per_atom": 0, "magnetic_order": "none"}, "notes_on_the_results": {"notes": ["Two bands meet at the valence top."]}, "run_times": {"this_property": ["r²SCAN single point with band energies, 6 runs (72 atoms, 15 k-points): from 49 s (bands at 20 k-points) to 10 min (bands at 320 k-points) on 16 vCPUs (AMD EPYC), summing to 29 min.", "BoltzTraP2, band interpolation and Boltzmann transport (72 atoms, 12 bands, 278 irreducible k-points): 8 s on 4 vCPUs (AMD EPYC).", "Together these used 7.6 vCPU-hours."]}}